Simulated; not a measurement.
{"formula": "Sr8Sb4OF2", "space_group": "I4/mmm", "property": "Bader charges", "method": {"name": "r²SCAN+rVV10, with Bader's analysis of the density", "program": "our DFT code", "known_error": "In our tests on over 100 crystals, our DFT code's and VASP's mean charges of an element differed by 0.01 e in the median, and by about 0.3 e at most, in perchlorates, where our DFT code's match a calculation with all the electrons."}, "notes": ["Sites are numbered by element in the order of the structure's list, and are given only where an element's atoms differ by 0.05 e or more.", "A Bader charge is not an oxidation state: in a salt it's usually smaller, and in an alloy it also counts how the atoms share the space.", "Our own script averages the atoms' charges, and gives any maximum of the density on a bond between two like atoms of a non-metal or metalloid to those atoms.", "The values leave out spin–orbit coupling.", "The remaining notes are on the crystal's structure and ground state.", "The gap in r²SCAN+rVV10 is typically 20 to 30% too narrow, by our tests.", "With spin–orbit coupling a gap in r²SCAN+rVV10 is usually too narrow, so it needn't be nearer the real one than the gap without."], "values": {"mean_charges_e": {"Sr": 1.45, "Sb": -2.05, "O": -1.54, "F": -0.91}, "charges_of_unlike_sites_e": {"Sr1": 1.39, "Sr2": 1.49, "Sr3": 1.44, "Sr4": 1.46}, "mean_basin_volumes_Å3": {"Sr": 20.1, "Sb": 56.4, "O": 17.2, "F": 13.6}}, "structure": {"cell": {"a": 4.909, "c": 35.729}, "sites": [["Sr", "4c", 0, 0.5, 0], ["Sr", "4d", 0, 0.5, 0.25], ["Sr", "4e", 0, 0, 0.0828], ["Sr", "4e", 0, 0, 0.3407], ["Sb", "4e", 0, 0, 0.1781], ["Sb", "4e", 0, 0, 0.4333], ["O", "2a", 0, 0, 0], ["F", "4e", 0, 0, 0.2715]], "relaxed_in": "r²SCAN+rVV10", "starting_structure": "a calculated one, made by putting other elements into a structure from the Materials Project or the Crystallography Open Database and relaxing it with the learned potential PET-OMat"}, "ground_state": {"method": "r²SCAN+rVV10", "program": "our DFT code", "energy_above_hull_meV_per_atom": 17, "magnetic_order": "none"}, "run_times": {"this_property": ["Our DFT code, r²SCAN+rVV10 single point with Bader charges (15 atoms, 128 k-points): 52 s on 4 vCPUs (AMD EPYC)."]}}